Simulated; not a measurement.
{"formula": "HfNi4Zn8", "space_group": "I4/mmm", "property": "electric field gradients and quadrupole couplings", "method": {"name": "r²SCAN", "program": "our DFT code", "known_error": "In our tests on 74 crystals, 83 quadrupole couplings of various elements lay typically 10% from the measured ones, and within 25% four times in five, though small ones can be far off."}, "notes": ["The gradients are for atoms at rest. Vzz is the tensor's principal value of largest size. A coupling is the size of eQVzz/h, for the isotope's tabulated quadrupole moment Q (Stone, IAEA, INDC(NDS)-0833, 2021). A site's number counts its element's sites in the structure's order.", "Spin–orbit coupling is left out, which can move the gradients at and beside Hf. In our tests it moved some heavy elements' by next to nothing, and Bi's in Bi₂Se₃ by over half.", "The gradient at Ni is less sure than the known error says. In our repeats of gradients over 0.3 × 10²¹ V/m² that passed our other checks, our DFT code's and VASP's sizes differed by over a quarter at 17 of 48 sites of Ni and 12 of 44 of Ir, against 4% of all others."], "caution": "Some of these results are doubtful; see the notes after them.", "structure": {"cell": {"a": 8.326, "c": 4.95}, "sites": [["Hf", "2a", 0, 0, 0], ["Ni", "8f", 0.25, 0.25, 0.25], ["Zn", "8i", 0.3401, 0, 0], ["Zn", "8j", 0.2828, 0.5, 0]], "relaxed_in": "r²SCAN", "starting_structure": "a guess, made by putting other elements into a known structure and scaling its cell"}, "values": {"sites": {"Hf": {"Vzz_1e21_V_per_m2": 14.2, "asymmetry": 0.0, "isotope": "177Hf", "quadrupole_coupling_size_MHz": 1155, "highest_NQR_line_MHz": 248}, "Ni": {"Vzz_1e21_V_per_m2": -1.86, "asymmetry": 0.36, "isotope": "61Ni", "quadrupole_coupling_size_MHz": 7.28, "highest_NQR_line_MHz": 3.72}, "Zn1": {"Vzz_1e21_V_per_m2": -4.8, "asymmetry": 0.04, "Vzz_axis": "at right angles to c", "isotope": "67Zn", "quadrupole_coupling_size_MHz": 14.2, "highest_NQR_line_MHz": 4.25}, "Zn2": {"Vzz_1e21_V_per_m2": -5.79, "asymmetry": 0.9, "Vzz_axis": "at right angles to c", "isotope": "67Zn", "quadrupole_coupling_size_MHz": 17.1, "highest_NQR_line_MHz": 4.59}}}, "ground_state": {"method": "r²SCAN", "program": "our DFT code", "energy_above_hull_meV_per_atom": 26, "magnetic_order": "none"}, "notes_on_the_results": {"notes": ["At Hf and Ni, a coarser mesh of k-points may change the gradient by up to a quarter, or by 0.04 × 10²¹ V/m² where it is small.", "Where the asymmetry is near 1, Vzz's sign and axis say little."]}, "run_times": {"this_property": ["Our DFT code, r²SCAN single point with electric field gradients (13 atoms, 1,215 k-points): 16 s on 16 vCPUs (AMD EPYC).", "Our DFT code, r²SCAN single point with electric field gradients (13 atoms, 500 k-points): 29 s on 4 vCPUs (AMD EPYC).", "Together these used 6.2 vCPU-minutes."]}}